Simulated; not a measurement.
{"formula": "TmCoO3", "space_group": "Pnma", "property": "electric field gradients and quadrupole couplings", "method": {"name": "r²SCAN+U (U = 2.3 eV on Co)", "program": "our DFT code", "known_error": "In our tests on 74 crystals, none a known magnet or with a U, 83 quadrupole couplings lay typically 10% from the measured ones, but small ones can be far off, and in four salts with nearly degenerate d orbitals Fe's Mössbauer splittings were mostly 1.6 to 3 times too large."}, "notes": ["The gradients are for atoms at rest. Vzz is the tensor's principal value of largest size. A coupling is the size of eQVzz/h, for the isotope's tabulated quadrupole moment Q (Stone, IAEA, INDC(NDS)-0833, 2021). A site's number counts its element's sites in the structure's order.", "Any hyperfine field from the 4f moments of Tm is left out.", "The remaining notes are on the crystal's structure and ground state.", "Tm is calculated as trivalent, with its 4f electrons held in the core, so their moment and levels are left out. Its PAW file is pslibrary's, regenerated with an added f projector that was set by agreement with VASP.", "Tm's empty 4f level may really lie below the conduction band, and narrow the gap.", "In a compound of low-spin Fe, Co or Ni without moments, the gap in r²SCAN+U can be too wide as well as too narrow."], "caution": "Some of these results are doubtful; see the notes after them.", "values": {"sites": {"Tm": {"Vzz_1e21_V_per_m2": null}, "Co": {"Vzz_1e21_V_per_m2": -1.81, "asymmetry": 1.0, "isotope": "59Co", "quadrupole_coupling_size_MHz": 18.3, "highest_NQR_line_MHz": 3.51}, "O1": {"Vzz_1e21_V_per_m2": 9.62, "asymmetry": 0.43, "isotope": "17O", "quadrupole_coupling_size_MHz": 5.95, "highest_NQR_line_MHz": 1.73}, "O2": {"Vzz_1e21_V_per_m2": 9.93, "asymmetry": 0.1, "isotope": "17O", "quadrupole_coupling_size_MHz": 6.15, "highest_NQR_line_MHz": 1.84}}}, "structure": {"cell": {"a": 5.397, "b": 7.281, "c": 5.057}, "sites": [["Tm", "4c", 0.0756, 0.25, 0.4783], ["Co", "4a", 0, 0, 0], ["O", "4c", 0.468, 0.25, 0.6068], ["O", "8d", 0.1968, 0.553, 0.6901]], "relaxed_in": "r²SCAN+U (U = 2.3 eV on Co)", "starting_structure": "a measured one from the Crystallography Open Database"}, "ground_state": {"method": "r²SCAN+U", "program": "our DFT code", "energy_above_hull_meV_per_atom": 1, "magnetic_order_without_4f_moments": "none"}, "notes_on_the_results": {"notes": ["In 10²¹ V/m², Vzz comes out as −15.8 (asymmetry 0.21) at Tm. That isn't given as a value, since the 4f electrons are frozen as a round shell, which leaves out their own gradient.", "By Löwdin's projections, Co's d orbitals hold 7.27 electrons, and dxy + dx²−y² − (dxz + dyz)/2 − dz² is −0.02, with z along the axis of Vzz. These counts move charge from anions to cations, so they compare only between sites with like neighbours, and to about 0.03 electron. A positive imbalance makes Vzz more positive, but uneven p orbitals, which aren't counted, often outweigh it.", "Where the asymmetry is near 1, Vzz's sign and axis say little."]}, "run_times": {"this_property": ["Our DFT code, r²SCAN+U single point with electric field gradients (20 atoms, 200 k-points): 44 s on 4 vCPUs (Intel Xeon).", "Our DFT code, r²SCAN+U single point (20 atoms, 200 k-points): 67 s on 4 vCPUs (Intel Xeon).", "Together these used 7.4 vCPU-minutes."]}}